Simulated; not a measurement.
{"material": "amorphous SiO₂/largely crystalline HfO₂ with an oxide layer of 75% Pb and 25% Th", "family": "dipole layers between amorphous silica and largely crystalline hafnia", "design": {"dopant": "Pb", "codopant": "Th", "share": 25}, "added_cations_1e14_per_cm2": {"Pb": 5.44, "Th": 1.81}, "method": "Learned potentials made this structure. NEP89 quenched the two films, and PET-MAD relaxed them, and then, with every mass set to 25 u, melted the middle of the stack at 5000 K, held it at 3200 K for 4.5 ps, cooled it to 1400 K in 9 ps and then to 100 K, and relaxed it. r²SCAN at 500 eV (PAW, Γ point, dipole correction) then relaxed it for up to 12 steps, towards 0.12 eV/Å. Atoms tagged 0 stayed where the potentials put them, and those tagged 2 moved as one body. The undoped stacks' and crystalline oxides' values were calculated beforehand in the DFT code, with the same PAW files. A threshold shift is the vacuum step of a blank, which is the same stack with a layer of HfO₂, less this stack's.", "check_against_measurements": "This method missed its check: for six elements, differences between mean shifts were 0.32 V off, where 0.25 was allowed and predicting no change gives 0.44. That supports a large change's direction, and not its size. The other quantities are unchecked. No measured shift was compared for Pb. No measured shift was compared for Th.", "limits": "There is no silicon channel, gate metal or fixed charge, and the layer was put at the interface by hand. The potentials have no explicit long-range electrostatics. PET-MAD's energies favour large dipoles more than r²SCAN's do, so it probably exaggerates differences between layers. The slab's free faces can set its gap. The melt's height is fixed by an assumed volume for each oxide, which the added thickness mostly repeats.", "note": "This is one small glass. Its step scatters from glass to glass by 0.6 to 1.2 V, depending on the layer, so only the mean of many is a prediction. A state's shares are as the DFT code divides it among the atoms, and another division would give other shares.", "zero_of_the_shifts": "The blank only adds HfO₂ to HfO₂, which should shift nothing, yet its vacuum step lies 0.26 ± 0.05 V from that of the stack with no layer, for an unknown cause. So the zero of these shifts is unsure by about that much, and those from the blank were mostly more negative than the measured ones.", "threshold_shift_of_all_cells_V": {"mean": -0.705, "standard_error": 0.078, "cells": 128, "mean_from_the_stack_with_no_layer": -0.44}, "r2SCAN": {"vacuum_step_hafnia_less_silica_eV": 0.769, "slab_gap_eV": 2.801, "highest_filled_state_shares": {"O": 0.74, "Si": 0.01, "Hf": 0.03, "Pb": 0.21, "Th": 0.01}, "lowest_empty_state_shares": {"O": 0.44, "Si": 0.05, "Hf": 0.0, "Pb": 0.51, "Th": 0.0}, "threshold_shift_V": -2.059, "largest_force_left_eV_per_angstrom": 0.112, "dopants": {"Pb": {"effective_coordination_number": 3.36, "oxygen_bond_angstrom": 2.359, "share_of_its_oxygens_on_Si": 0.7, "share_of_its_oxygens_on_Hf": 0.25}, "Th": {"effective_coordination_number": 5.96, "oxygen_bond_angstrom": 2.37, "share_of_its_oxygens_on_Si": 0.14, "share_of_its_oxygens_on_Hf": 0.79}}, "Si_O_Si_bridges": 43, "oxygens_on_one_Si": 10, "O_O_bonds": 0}, "structure_from_the_learned_potentials": {"cell_angstrom": [10.5, 10.5, 30.0], "elements": "O O O Si O Si Si Si Si O O O Si O O Si O O Si O Si O O Si O Si O Si O Si O O O O O Si O O Si O Si O O O O O O Si O O O O O O O Si O Si Si Si Si O Si O O O O O Si O O O O Hf O Hf Hf O O O O O O O O O Hf Hf O O O Hf O Hf O O O O Hf O Hf O O O Hf O Hf Hf O O O O Hf Hf Hf O Hf Hf O Hf O O O Hf Hf Hf O O O Hf O Hf O O O O O O O O Hf O O O O Pb O Th O O O Pb Pb O Th Pb O O Pb Pb O O", "tags": "101001111001011111000011000010001111110101010010000100011110101101010100221221221222211121211122222122112111212212211112111122121221112121111222111111111111111111", "positions_angstrom": [[3.127, 5.406, 10.18], [8.64, 5.703, 7.736], [2.079, 9.769, 9.394], [5.654, 4.928, 6.927], [6.681, 10.021, 9.036], [5.349, 0.349, 8.815], [7.148, 0.83, 16.117], [3.746, 8.293, 12.002], [1.804, 4.909, 9.472], [6.353, 4.644, 8.373], [8.553, 8.902, 7.618], [2.298, 8.012, 12.481], [1.719, 0.686, 8.717], [8.13, 0.817, 12.093], [9.488, 4.916, 12.326], [9.298, 10.287, 11.637], [4.693, 0.843, 10.218], [0.608, 2.69, 12.385], [2.967, 1.622, 6.148], [2.766, 3.223, 5.837], [8.082, 9.222, 9.116], [2.188, 3.916, 8.206], [7.956, 7.818, 9.909], [0.545, 4.308, 12.138], [8.873, 7.211, 5.589], [7.969, 4.474, 8.583], [9.904, 9.843, 5.577], [2.728, 4.519, 6.791], [7.517, 3.217, 12.589], [0.227, 0.651, 6.118], [0.451, 7.987, 6.959], [4.494, 1.259, 5.655], [6.884, 5.637, 12.157], [9.17, 10.099, 10.003], [8.136, 4.418, 10.18], [3.302, 8.815, 8.974], [1.4, 1.665, 9.962], [4.992, 5.01, 14.098], [8.563, 2.838, 6.195], [2.874, 1.327, 12.094], [8.208, 5.837, 6.166], [5.563, 1.508, 12.629], [2.876, 1.287, 7.742], [7.407, 1.438, 14.567], [8.455, 3.114, 7.809], [5.592, 3.574, 6.061], [1.538, 1.266, 20.917], [9.53, 8.482, 6.405], [0.432, 0.506, 7.734], [6.58, 5.996, 6.118], [1.726, 0.815, 5.456], [3.984, 8.24, 10.335], [4.114, 5.325, 7.052], [0.811, 6.047, 8.745], [7.326, 1.817, 5.78], [5.879, 6.14, 13.422], [4.425, 9.736, 12.379], [4.374, 0.758, 11.817], [1.324, 1.477, 11.578], [1.43, 6.865, 7.493], [7.139, 1.717, 13.004], [1.761, 5.754, 6.342], [8.004, 4.514, 11.814], [0.736, 4.346, 10.525], [8.563, 4.352, 5.51], [4.902, 7.173, 12.474], [5.712, 1.647, 7.894], [4.389, 9.687, 8.159], [5.797, 2.002, 6.323], [9.056, 8.904, 12.441], [2.737, 7.598, 8.123], [9.898, 2.016, 5.814], [8.273, 3.035, 22.73], [9.747, 10.034, 24.115], [1.895, 9.843, 18.688], [9.749, 3.034, 24.115], [1.91, 8.284, 23.012], [9.874, 0.572, 19.243], [0.543, 4.782, 24.483], [3.023, 6.534, 22.727], [7.064, 4.79, 20.924], [5.744, 6.536, 22.534], [8.602, 1.285, 24.544], [3.35, 4.784, 24.542], [8.271, 6.537, 22.731], [1.51, 5.097, 13.072], [5.451, 3.306, 20.431], [3.898, 8.133, 18.373], [0.542, 8.285, 24.486], [1.296, 2.396, 18.486], [5.743, 10.034, 22.534], [5.772, 9.813, 20.381], [3.682, 3.25, 16.679], [0.932, 6.59, 20.213], [0.496, 3.033, 22.527], [5.791, 1.284, 24.49], [3.025, 3.034, 22.727], [8.602, 8.286, 24.544], [4.497, 3.033, 24.117], [6.818, 3.105, 18.901], [7.16, 1.285, 23.019], [3.349, 1.285, 24.54], [8.332, 1.388, 17.126], [2.144, 6.962, 18.724], [7.162, 4.785, 23.017], [2.832, 8.326, 16.618], [5.937, 6.598, 20.272], [0.73, 9.963, 20.294], [0.494, 10.033, 22.528], [10.241, 8.187, 19.313], [0.494, 6.535, 22.528], [8.603, 4.787, 24.543], [8.284, 4.604, 19.186], [7.158, 8.286, 23.02], [1.912, 4.782, 23.012], [4.668, 9.966, 18.626], [0.105, 1.239, 17.205], [10.405, 4.933, 16.969], [10.053, 6.994, 16.857], [4.494, 10.034, 24.118], [10.093, 9.694, 16.907], [4.68, 5.036, 19.987], [1.664, 4.754, 20.881], [1.005, 8.371, 17.421], [1.911, 1.285, 23.011], [9.747, 6.535, 24.115], [6.764, 7.008, 14.437], [5.791, 4.784, 24.488], [4.174, 2.0, 19.788], [4.494, 6.533, 24.118], [5.746, 3.033, 22.533], [8.017, 1.383, 19.216], [1.525, 5.214, 15.894], [6.984, 8.34, 20.946], [3.349, 8.284, 24.54], [5.657, 7.263, 18.198], [0.542, 1.285, 24.483], [6.787, 1.216, 20.851], [7.835, 6.552, 19.254], [7.301, 9.984, 18.949], [0.744, 3.038, 20.28], [3.022, 10.034, 22.728], [8.271, 10.035, 22.731], [5.79, 8.284, 24.493], [7.286, 9.693, 16.01], [5.707, 3.931, 16.242], [8.417, 4.697, 17.225], [3.495, 1.308, 17.787], [5.724, 1.408, 16.573], [10.382, 5.069, 19.042], [4.497, 8.119, 20.388], [2.038, 3.105, 15.024], [2.69, 6.508, 14.471], [10.446, 3.005, 16.211], [8.194, 8.232, 17.784], [9.878, 7.325, 11.022], [1.803, 0.919, 16.28], [9.241, 2.938, 19.999], [5.166, 6.144, 10.145], [6.975, 9.059, 13.785], [1.696, 8.294, 20.984], [0.331, 0.244, 11.907]]}, "structure_after_r2SCAN": {"cell_angstrom": [10.5, 10.5, 30.0], "elements": "O O O Si O Si Si Si Si O O O Si O O Si O O Si O Si O O Si O Si O Si O Si O O O O O Si O O Si O Si O O O O O O Si O O O O O O O Si O Si Si Si Si O Si O O O O O Si O O O O Hf O Hf Hf O O O O O O O O O Hf Hf O O O Hf O Hf O O O O Hf O Hf O O O Hf O Hf Hf O O O O Hf Hf Hf O Hf Hf O Hf O O O Hf Hf Hf O O O Hf O Hf O O O O O O O O Hf O O O O Pb O Th O O O Pb Pb O Th Pb O O Pb Pb O O", "tags": "101001111001011111000011000010001111110101010010000100011110101101010100221221221222211121211122222122112111212212211112111122121221112121111222111111111111111111", "positions_angstrom": [[3.104, 5.402, 10.186], [8.64, 5.703, 7.736], [2.092, 9.77, 9.38], [5.654, 4.928, 6.927], [6.681, 10.021, 9.036], [5.345, 0.338, 8.804], [7.003, 0.864, 16.032], [3.709, 8.293, 11.963], [1.787, 4.903, 9.474], [6.353, 4.644, 8.373], [8.553, 8.902, 7.618], [2.236, 8.037, 12.362], [1.719, 0.686, 8.717], [8.083, 0.818, 12.018], [9.464, 4.921, 12.326], [9.281, 10.301, 11.614], [4.649, 0.818, 10.188], [0.596, 2.717, 12.364], [2.967, 1.622, 6.148], [2.766, 3.223, 5.837], [8.082, 9.222, 9.116], [2.188, 3.916, 8.206], [7.971, 7.823, 9.91], [0.523, 4.332, 12.11], [8.873, 7.211, 5.589], [7.969, 4.474, 8.583], [9.904, 9.843, 5.577], [2.728, 4.519, 6.791], [7.483, 3.218, 12.524], [0.227, 0.651, 6.118], [0.451, 7.987, 6.959], [4.494, 1.259, 5.655], [6.87, 5.658, 12.165], [9.181, 10.102, 9.979], [8.127, 4.436, 10.174], [3.317, 8.82, 8.954], [1.388, 1.67, 9.95], [4.913, 4.985, 14.02], [8.563, 2.838, 6.195], [2.851, 1.33, 12.071], [8.208, 5.837, 6.166], [5.53, 1.522, 12.56], [2.876, 1.287, 7.742], [7.355, 1.437, 14.492], [8.455, 3.114, 7.809], [5.592, 3.574, 6.061], [1.345, 1.315, 20.824], [9.53, 8.482, 6.405], [0.432, 0.506, 7.734], [6.58, 5.996, 6.118], [1.726, 0.815, 5.456], [4.012, 8.248, 10.3], [4.114, 5.325, 7.052], [0.811, 6.047, 8.745], [7.326, 1.817, 5.78], [5.812, 6.129, 13.414], [4.392, 9.73, 12.356], [4.34, 0.748, 11.793], [1.303, 1.494, 11.572], [1.43, 6.865, 7.493], [7.104, 1.723, 12.938], [1.761, 5.754, 6.342], [7.982, 4.536, 11.808], [0.691, 4.334, 10.492], [8.563, 4.352, 5.51], [4.859, 7.166, 12.425], [5.712, 1.647, 7.894], [4.396, 9.684, 8.118], [5.797, 2.002, 6.323], [9.058, 8.923, 12.421], [2.737, 7.598, 8.123], [9.898, 2.016, 5.814], [8.071, 3.089, 22.634], [9.545, 10.088, 24.019], [1.7, 9.914, 18.6], [9.547, 3.088, 24.019], [1.708, 8.338, 22.916], [9.672, 0.613, 19.161], [0.341, 4.836, 24.387], [2.821, 6.588, 22.631], [6.886, 4.825, 20.827], [5.542, 6.59, 22.437], [8.4, 1.339, 24.448], [3.149, 4.838, 24.445], [8.069, 6.591, 22.635], [1.489, 5.18, 12.981], [5.281, 3.337, 20.347], [3.719, 8.154, 18.291], [0.34, 8.339, 24.39], [1.129, 2.42, 18.416], [5.541, 10.088, 22.438], [5.566, 9.873, 20.286], [3.529, 3.309, 16.666], [0.736, 6.647, 20.126], [0.294, 3.087, 22.431], [5.589, 1.338, 24.394], [2.823, 3.088, 22.631], [8.4, 8.34, 24.448], [4.295, 3.087, 24.021], [6.635, 3.155, 18.78], [6.958, 1.34, 22.923], [3.148, 1.339, 24.444], [8.165, 1.441, 17.038], [1.938, 7.025, 18.628], [6.96, 4.839, 22.921], [2.654, 8.371, 16.511], [5.746, 6.636, 20.193], [0.534, 10.02, 20.216], [0.292, 10.087, 22.432], [10.046, 8.249, 19.201], [0.292, 6.589, 22.432], [8.401, 4.841, 24.447], [8.094, 4.658, 19.082], [6.956, 8.34, 22.924], [1.71, 4.837, 22.916], [4.474, 9.994, 18.515], [-0.072, 1.31, 17.129], [10.21, 5.025, 16.866], [9.873, 7.081, 16.731], [4.292, 10.088, 24.022], [9.926, 9.773, 16.806], [4.499, 5.063, 19.917], [1.458, 4.81, 20.777], [0.833, 8.446, 17.329], [1.709, 1.339, 22.915], [9.545, 6.589, 24.019], [6.661, 7.016, 14.437], [5.59, 4.838, 24.392], [4.029, 1.995, 19.725], [4.293, 6.587, 24.022], [5.544, 3.088, 22.437], [7.829, 1.432, 19.134], [1.375, 5.315, 15.819], [6.78, 8.404, 20.844], [3.147, 8.338, 24.443], [5.45, 7.264, 18.105], [0.34, 1.339, 24.387], [6.612, 1.282, 20.758], [7.648, 6.6, 19.192], [7.089, 10.049, 18.845], [0.554, 3.085, 20.204], [2.82, 10.089, 22.632], [8.069, 10.089, 22.635], [5.588, 8.338, 24.396], [7.115, 9.73, 15.922], [5.585, 3.903, 16.249], [8.234, 4.793, 17.119], [3.306, 1.337, 17.728], [5.569, 1.446, 16.44], [10.189, 5.13, 18.923], [4.302, 8.16, 20.292], [1.925, 3.16, 15.023], [2.638, 6.549, 14.494], [10.284, 3.087, 16.132], [8.046, 8.28, 17.74], [9.923, 7.352, 11.067], [1.627, 0.991, 16.191], [9.061, 2.994, 19.89], [5.151, 6.126, 10.187], [6.923, 9.051, 13.742], [1.49, 8.346, 20.881], [0.305, 0.27, 11.896]]}, "run_times": ["melt and quench of 2 cells with the learned potential PET-MAD, 64 runs (162 atoms): 2,107 to 6,017 s each on 4 vCPUs (AMD EPYC, Intel Xeon).", "r²SCAN relaxation, 128 runs (162 atoms): 150 to 1,161 s each on 16 vCPUs (AMD EPYC, Intel Xeon).", "HSE06 single point, 4 runs (162 atoms): 513 to 1,019 s each on 16 vCPUs (AMD EPYC, Intel Xeon)."]}